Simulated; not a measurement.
{"formula": "PuP2H8Cl6", "space_group": "Fm-3m", "property": "magnetic ground state among collinear orders", "method": {"name": "r²SCAN+rVV10", "program": "dft", "known_error": "On compounds of Ce, Yb and the actinides in our tests, it told rightly whether a magnet has a net moment or is an antiferromagnet in 29 of 41, and gave moments to 30 of 43 that have no magnetic order."}, "notes": ["The moments are spins alone, and a site's is that within a sphere whose radius is about 0.4 of its atom's shortest bond.", "The values with spin–orbit coupling rest on a further run, with no atom moved and the spins started along c. All the others leave it out. A small change in an actinide's spin doesn't show that the coupling matters little.", "A partly filled 5f shell has several states in r²SCAN, and a calculation can end in one that is up to 0.1 eV per atom above the lowest, with another gap and another ranking of the magnetic orders.", "The moments on plutonium are the spins alone, without the orbital moment, which opposes the spin and is usually as large or larger. The real moments on plutonium, and their order, may be quite different, or they may vanish. With five 5f electrons plutonium's real moment is about 1 μB at most, and with six it is zero, so a larger spin here doesn't mean a larger real moment.", "r²SCAN puts the filled 5f levels of plutonium too high and the empty ones too low, so the real gap may be much wider than r²SCAN's.", "With spin–orbit coupling a gap in r²SCAN+rVV10 is usually too narrow, so it needn't be nearer the real one than the gap without."], "caution": "Some of these results are doubtful; see the notes after them.", "values": {"magnetic_order": "antiferromagnetic", "kind_of_order_is_decided_in_this_method": true, "net_moment_μB_per_formula_unit": 0.0, "site_moments_μB": {"Pu": [4.03, -4.03], "Cl": [0.05, -0.05]}, "with_spin_orbit": {"sizes_of_spin_moments_μB": {"Pu": 3.84}}, "without_it_on_the_same_k_points": {"sizes_of_spin_moments_μB": {"Pu": 4.03}}, "list_of_orders": [{"order": "the ground state's order (spins opposed in 2/3 of the Pu–Pu pairs at 7.53 Å)", "energy_meV_per_magnetic_atom": -1.2}, {"order": "spins opposed in half of the Pu–Pu pairs at 7.53 Å", "energy_meV_per_magnetic_atom": -0.9}, {"order": "parallel spins", "energy_meV_per_magnetic_atom": 0}]}, "structure": {"cell": {"a": 10.65}, "sites": [["Pu", "4a", 0, 0, 0], ["P", "8c", 0.25, 0.25, 0.25], ["H", "32f", 0.3258, 0.3258, 0.3258], ["Cl", "24e", 0.2433, 0, 0]], "relaxed_in": "r²SCAN+rVV10", "starting_structure": "a calculated one, made by putting other elements into a structure from the Materials Project or the Crystallography Open Database and relaxing it with the learned potential PET-OMat"}, "ground_state": {"method": "r²SCAN+rVV10", "program": "dft", "energy_above_hull_meV_per_atom": 24}, "notes_on_the_results": {"notes": ["By their coarse meshes of k-points, the list's energies can be several meV off.", "Spins are opposed in 2/3 of the Pu–Pu pairs at 7.53 Å and in none at 10.65 Å. The spins form alternating (100) layers, 5.3 Å apart. With its spins parallel, the net moment is 4.00 μB per formula unit, which counts the spin outside the spheres too. The spins lie 7.5 Å or more apart and hardly couple, so they would be paramagnetic at all but the lowest temperatures.", "This is the lowest state found from three collinear starts. The list's distances and energies, per Pu, are from rougher runs with fewer k-points, on the structure relaxed from parallel spins. With the full k-points, and relaxed only where that promised a gain, this state lies 1.2 meV per Pu below parallel spins. Relaxing this order promised next to no gain, so its structure is the one to which the parallel start relaxed.", "A run with spin–orbit coupling can settle in several states, so it was started both afresh and from the saved density of a run without the coupling. The start from the density gives the values with the coupling, since it ended 53 meV per Pu atom below the fresh start, which had a gap of 0.52 eV. These starts can't rule out a still lower state. Each run that read the density was on the DFT code, and its time includes a repeat of the run that saved it."]}}